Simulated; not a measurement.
{"formula": "AgAlS2", "space_group": "P3m1", "property": "phonon-limited carrier mobility", "of": {"carriers": "electrons"}, "method": {"name": "An attempt at the iterated Boltzmann equation with all phonons and electron–phonon matrix elements in PBEsol at the structure given, dipoles and quadrupoles included, on bands that our own script fitted to HSE06's, without spin–orbit coupling", "program": "ABINIT 10.8.3, and our DFT code for HSE06's bands", "known_error": "In our tests it found imaginary phonons in several crystals that exist at 300 K, among them halides of silver and thallium, and cubic perovskites."}, "notes": ["The remaining notes are on the crystal's structure and ground state.", "The measured crystal that matches it was made under high pressure, and may be only metastable at normal pressure.", "A real form can lie above another if it is made at high pressure or temperature. DFT can also misrank two forms, as r²SCAN puts rutile above anatase, and hcp Co above bcc.", "r²SCAN puts Cu's and Ag's filled d levels too high, so such a compound's gap is typically 0.6 to 1.1 eV too narrow, and can close."], "caution": "Some of these results are doubtful; see the notes after them.", "values": {"drift_mobility_300K_cm2_per_V_s": null}, "structure": {"cell": {"a": 3.518, "c": 6.852}, "sites": [["Ag", "1a", 0, 0, 0], ["Al", "1b", "1/3", "2/3", 0.4651], ["S", "1a", 0, 0, 0.6461], ["S", "1c", "2/3", "1/3", 0.2613]], "relaxed_in": "r²SCAN", "starting_structure": "a measured one from the Crystallography Open Database"}, "ground_state": {"method": "r²SCAN", "program": "our DFT code", "energy_above_hull_meV_per_atom": 74, "magnetic_order": "none"}, "notes_on_the_results": {"notes": ["No value is given, since the crystal has imaginary phonons in PBEsol at this structure, which wasn't relaxed in PBEsol. The crystal may distort, or be held by its atoms' own motion, or PBEsol may be wrong at this structure.", "The run's numbers follow all the same, and may be far off. Its mobility at 300 K came out at 79 cm²/(V s) as a mean over directions, with 65 in the basal plane and 110 along c. The imaginary phonons, which reach about 4.2i meV, are left out of the scattering. Real phonons near zero energy scatter too strongly, since nothing here stiffens them as the atoms' own motion would at 300 K.", "Of the electrons, 57% lie in one valley at Γ and 43% in six valleys near k = (0, 0.49, 0.25) in the cell's reciprocal vectors (81 meV further from the gap). HSE06 can misplace one valley against another by 0.1 eV, which could change the mobility severalfold. The valleys' places and number are PBEsol's.", "Averaged over the electrons at 300 K, their conductivity mass is 0.30 mₑ as a mean over directions and their density-of-states mass, for all the valleys together, 0.33 mₑ. The mobility and that conductivity mass imply that they lose their momentum every 14 fs.", "With PBEsol's gap widened by 1.19 eV to HSE06's, the electronic permittivity is 6.7 as a mean over directions. The highest phonon has 58 meV.", "With a third as many wavevectors for the carriers, the mobility is 5% higher.", "The remaining notes are on the crystal's structure and ground state.", "The crystal lies 74 meV per atom above another structure of this formula, a measured one (COD 1509153) in space group I-42d."]}, "run_times": {"this_property": ["ABINIT, PBEsol search for band valleys with its ground state (4 atoms): 62 s on 32 vCPUs (AMD EPYC).", "ABINIT, PBEsol DFPT electron–phonon coupling with its ground state and iterative Boltzmann mobilities, completed despite an imaginary phonon (4 atoms, 75-point q-mesh, k-meshes up to 70×70×28 near the band edge): 22 min on 60 vCPUs (AMD EPYC)."]}}